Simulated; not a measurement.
{"formula": "BaZnO2", "space_group": "P3_121", "property": "point defect", "of": {"defect": "K on Ba's site"}, "method": {"name": "HSE06 supercell at one k-point, with the atoms held where r²SCAN left them after a search in PBEsol, and corrected for its size", "program": "VASP 6.6.1, with our DFT code for the band gap and the permittivities, and pydefect 0.10.1 for the correction", "known_error": "Only two deep acceptors' levels were checked, which were 0.06 and 0.13 eV deeper than measured; it binds localised holes less deeply than our study in r²SCAN, by up to 2 eV in the widest gaps."}, "notes": ["Charges from +1 to −1 were calculated, in a supercell of 72 atoms whose images lie 10.2 Å apart. There, at one mean-value k-point, away from Γ, VASP relaxed seven defect structures with PBEsol, and then, with r²SCAN, the best at each charge that the defect held. A relaxation stops, often at its first step in the second functional, once it is predicted to gain under 4 meV more in the first or 8 meV in the second, and that gain is counted. One that runs out of steps may have up to 50 meV left. The size correction (after Kumagai and Oba) uses a static permittivity of 13.2 to 14.4 by axis.", "Only the nearest neighbours are listed, so longer bonds may be left out.", "The remaining notes are on the crystal's structure and ground state.", "The gap in r²SCAN is typically 20 to 30% too narrow, by our tests."], "caution": "Some of these results are doubtful; see the notes after them.", "values": {"host_band_gap_eV": 3.94, "stable_charges": [0, -1], "further_charges_may_be_stable": true, "transition_levels": [{"charges": "0/-1", "above_valence_band_eV": null, "below_conduction_band_eV": null}]}, "structure": {"cell": {"a": 5.88, "c": 6.729}, "sites": [["Ba", "3a", 0.3458, 0, "1/3"], ["Zn", "3b", 0.4162, 0, "5/6"], ["O", "6c", 0.1269, 0.7035, 0.9592]], "relaxed_in": "r²SCAN", "starting_structure": "a measured one from the Crystallography Open Database"}, "ground_state": {"method": "r²SCAN", "program": "our DFT code", "energy_above_hull_meV_per_atom": 0, "magnetic_order": "none"}, "notes_on_the_results": {"notes": ["VASP then ran HSE06 on two of the defect's structures and on the perfect cell, with the atoms held. Those are the states that were stable in r²SCAN or might become so, and the hybrid hasn't tested any other charge. The valence-band top is the perfect cell's highest level, moved by r²SCAN's step from its k-point to the true top, and the gap of 3.9 eV is HSE06's by our DFT code.", "As the Fermi level rises through the gap, the defect's charge goes from 0 to −1. (0/−1) isn't settled: at a charge of 0, the study in r²SCAN, with self-interaction taken out, traps its hole, and the hybrid binds it less than that study does, and by under 0.6 eV if at all, on a structure from that study. It isn't known whether the defect can turn positive.", "Counting from the valence-band top, the study from r²SCAN's energies, in the same gap, has (0/−1) at 0.63 eV. That study's energy at a charge of 0 isn't plain r²SCAN's, whose self-interaction tends to spread a carrier. The trapped hole's energy is taken from its orbital, as calculated in the same structure without that carrier.", "At a charge of −1, it has 8 O at 2.77 to 3.31 Å and 4 Zn at 3.16 to 3.37 Å, where Ba had 8 O at 2.66 to 3.27 Å and 4 Zn at 3.19 to 3.39 Å.", "With self-interaction taken out, the study in r²SCAN traps a hole 0.63 eV from the valence-band top, at a charge of 0. Methods can differ by half an eV or more on such a carrier, even on one structure.", "These further numbers aren't settled. A state at a charge of 0 isn't counted, since a carrier is bound less than in r²SCAN with its self-interaction taken out. If it is counted, then by HSE06's own states, at 0 and −1, (0/−1) lies 0.27 eV above the valence-band top.", "No starting structure put a second hole into the first one's distortion, so a state with two may lie lower than any here, which would deepen its level or add one.", "HSE06 often makes so wide a gap too narrow, by a few tenths of an eV or, in the widest, by over 2 eV, so levels may lie further from one edge or both than is given, and one just inside the true gap may be missed."]}, "run_times": {"this_property": ["Our DFT code, r²SCAN single point (12 atoms, 4×4×4 k-mesh): 11 s on 4 vCPUs (Intel Xeon Platinum 8488C).", "Our DFT code, HSE06 single point with band energies (12 atoms, 4×4×4 k-mesh, bands at 1 k-point): 26 s on 16 vCPUs (AMD EPYC).", "Our DFT code, r²SCAN single point with band energies (12 atoms, 5×5×5 k-mesh, bands at 4 k-points): 8 s on 4 vCPUs (AMD EPYC 9R45).", "Our DFT code, r²SCAN DFPT Γ-point phonons, permittivity and Born charges with their ground state (12 atoms, 100 k-points, 100-point k-mesh for the density and further k-points of its own for the field's response): 86 s on 4 vCPUs (AMD EPYC 9R45).", "pydefect, finite-size charge corrections, 20 runs: 2 to 4 s each on 4 vCPUs, summing to 56 s.", "Its runs, timed or not, include those on the perfect crystal, and the semilocal search for the defect's structures."]}}